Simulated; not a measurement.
{"formula": "Sr8Mg", "space_group": "I4/mmm", "property": "Bader charges", "method": {"name": "r²SCAN, with Bader's analysis of the density", "program": "our DFT code", "known_error": "In our tests on over 100 crystals, our DFT code's and VASP's mean charges of an element differed by 0.01 e in the median, and by about 0.3 e at most, in perchlorates, where our DFT code's match a calculation with all the electrons."}, "notes": ["Sites are numbered by element in the order of the structure's list, and are given only where an element's atoms differ by 0.05 e or more.", "A Bader charge is not an oxidation state: in a salt it's usually smaller, and in an alloy it also counts how the atoms share the space.", "Our own script averages the atoms' charges, and gives any maximum of the density on a bond between two like atoms of a non-metal or metalloid to those atoms.", "Electrons between the atoms, as in an electride, count as an atom's unless the density has a maximum there."], "values": {"mean_charges_e": {"Sr": 0.26, "Mg": -2.09}, "charges_of_unlike_sites_e": {"Sr1": -0.06, "Sr2": 0.59}, "mean_basin_volumes_Å3": {"Sr": 47.9, "Mg": 79.0}}, "structure": {"cell": {"a": 12.746, "c": 5.693}, "sites": [["Sr", "8h", 0.3422, 0.3422, 0], ["Sr", "8i", 0.3276, 0, 0], ["Mg", "2a", 0, 0, 0]], "relaxed_in": "r²SCAN", "starting_structure": "a calculated one from the Alexandria database"}, "ground_state": {"method": "r²SCAN", "program": "our DFT code", "energy_above_hull_meV_per_atom": 53, "magnetic_order": "none"}, "run_times": {"this_property": ["Our DFT code, r²SCAN single point with Bader charges (9 atoms, 192 k-points): 30 s on 4 vCPUs (AMD EPYC)."]}}